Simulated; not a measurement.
{"formula": "Ba2YMoO6", "space_group": "I4/mmm", "property": "orbital make-up of the electronic states", "method": {"name": "r²SCAN+U (U = 2.7 eV on Mo), with Löwdin's projections of the states", "program": "our DFT code", "known_error": "In our tests on eleven compounds of Cr to Ni, VASP's U, which acts on other orbitals than our DFT code's, gave the d states 1 to 9 points more of the valence edge, in one made the lowest empty state another band's, and moved the d states' centre up by up to 0.4 eV and the anion's p down by up to 0.6 in the five where those were compared, while another choice of orbitals often changes a share by 10 to 60% of itself."}, "notes": ["Our DFT code projects the states on free atoms' orbitals, made orthogonal by Löwdin's method, and our own script averages over energy, so counts and shares are approximate.", "A shell's centre is the mean energy of the middle 80% of its filled states, over all its element's atoms, and its marks are the means around their 10% and 90% points. Its count includes its share of the bonds, so a formally empty shell has one too.", "What a shell has below the lowest energy that is counted, as in the 2s bands of N, O and F, is left out, so its count can be short.", "Energies are from the valence-band top, and states are counted down to −12 eV, or −17 for Ba 5p. A shell may have gaps between its marks, so its centre is a mean and needn't be a level. Weight in a distant band can pull a mark far out, and the centre too.", "The U lowers the filled states of the shell that it acts on and raises the empty ones, so these figures depend on its size.", "The shares of the highest filled and the lowest empty state are means over any states that are degenerate with them. Those within 0.3 eV can differ, since a flatter band nearby can outweigh that state.", "The rest of the states lies in shells that aren't named, such as most elements' outer s, or in no orbital, as between the atoms. Most metals' empty p shells aren't projected on, so their neighbours' counts and shares take in part of that weight.", "The empty d shell of Ba is projected on for the shares, and not for the counts.", "The d shells of Ba and Y are wide enough to take in part of the neighbours' states, so their weight in the filled states can be too high.", "These states are calculated without spin–orbit coupling, which would split Ba 5p.", "The remaining notes are on the crystal's structure and ground state.", "The gap in r²SCAN+U may be too narrow, but a U on Mo or W can also open a gap in a crystal that is really a metal.", "r²SCAN+U can choose the wrong magnetic order, or give one to a crystal that really has none.", "A U can give moments to a compound with one d electron that really has none, as it does the metal SrVO₃, and VO₂, whose ions really pair.", "With a U, an order of the d orbitals can distort a crystal far more than it really does."], "caution": "The crystal's structure or ground state is in some doubt; see the notes after the results.", "structure": {"cell": {"a": 5.993, "c": 8.303}, "sites": [["Ba", "4d", 0, 0.5, 0.25], ["Y", "2a", 0, 0, 0], ["Mo", "2b", 0, 0, 0.5], ["O", "4e", 0, 0, 0.2701], ["O", "8h", 0.2623, 0.2623, 0]], "relaxed_in": "r²SCAN+U (U = 2.7 eV on Mo)", "starting_structure": "a calculated one from the Materials Cloud three-dimensional crystals database, as copied in the data set Massive Atomic Diversity"}, "values": {"filled_shells": {"Ba 5p": {"electrons_per_atom": 5.9, "centre_eV": -12.49, "lower_mark_eV": -12.7, "upper_mark_eV": -11.8}, "Y 4d": {"electrons_per_atom": 1.3, "centre_eV": -3.96, "lower_mark_eV": -5.8, "upper_mark_eV": -2.4}, "Mo 4d": {"electrons_per_atom": 3.4, "centre_eV": -4.95, "lower_mark_eV": -6.0, "upper_mark_eV": -1.1}, "O 2p": {"electrons_per_atom": 5.0, "centre_eV": -3.46, "lower_mark_eV": -5.4, "upper_mark_eV": -2.1}}, "shares_within_0.3_eV_of_the_valence_band_top_percent": {"Mo 4d": 45, "O 2p": 45, "Ba 5d": 4, "Y 4d": 2, "the rest": 3}, "shares_within_0.3_eV_of_the_conduction_band_bottom_percent": {"Mo 4d": 64, "O 2p": 15, "Y 4d": 13, "Ba 5d": 6, "the rest": 3}, "shares_of_the_highest_filled_state_percent": {"O 2p": 48, "Mo 4d": 44, "Ba 5d": 3, "Y 4d": 2, "the rest": 3}, "shares_of_the_lowest_empty_state_percent": {"Mo 4d": 67, "Y 4d": 14, "O 2p": 10, "Ba 5d": 6, "the rest": 2}}, "ground_state": {"method": "r²SCAN+U", "program": "our DFT code", "energy_above_hull_meV_per_atom": 0, "magnetic_order": "antiferromagnetic"}, "notes_on_the_results": {"notes": ["The highest energy at which Ba 5p holds most of the states is −12.20 eV, and the next band begins 5.60 eV above that.", "The remaining notes are on the crystal's structure and ground state.", "The crystal's relaxation began in space group Fm-3m with 10 atoms in the primitive cell, and didn't keep that symmetry.", "Against the structure on which the magnetic orders were first compared, the lowest one's relaxation strains the crystal by up to 1.4% and shifts atoms by up to 0.05 Å.", "The electrons with a U may settle in several states, and this is the lowest that a search found in this cell."]}, "run_times": {"this_property": ["Our DFT code, r²SCAN+U single point with density of states, 2 runs (40 atoms, 45 k-points, 360-point k-mesh for the density of states, spin-polarised): 4.9 to 9.9 min each on 16 vCPUs.", "Of these, the runs added for the analysis of the shells used 79 vCPU-minutes.", "Of these, the runs added for the analysis of the band edges used 2.6 vCPU-hours."]}}